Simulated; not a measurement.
{"formula": "Tl2YAcS4", "space_group": "P2/m", "property": "relaxed structure and formation energy", "method": {"name": "r²SCAN+rVV10", "program": "our DFT code", "known_error": "On compounds with a large volume per atom in our tests, it missed measured formation enthalpies by 0.06 eV per atom and volumes by 1.7% on average."}, "notes": ["A learned potential took the relaxation's first steps, and DFT finished it. No distortion of lower symmetry was looked for, except any that an order of spins or orbitals brings, so the crystal may be unstable against one.", "The values with spin–orbit coupling rest on a further run, with no atom moved. All the others leave it out. In our tests on six compounds, our DFT code and VASP differed by 0.01 eV per atom on average in the coupling's effect on the formation energy.", "The hull is built from a list of measured and predicted phases of these elements, in the same method. Most of those were relaxed by a learned potential and then loosely by DFT, which in a few left the potential's cell as it was.", "In our tests the cohesive energies of 22 transition metals missed by 0.4 eV per atom on average, and a compound carries its elements' errors in proportion.", "Without spin–orbit coupling, which lowers free atoms of Tl, Pb, Bi and Po, the cohesive energy is too high.", "A label such as Tl1 counts that element's sites, in the structure's order.", "Our list of phases has no other structure of this formula, so none was compared.", "Actinium has no stable isotope, so this crystal is radioactive.", "The gap in r²SCAN+rVV10 is typically 20 to 30% too narrow, by our tests.", "With spin–orbit coupling a gap in r²SCAN+rVV10 is usually too narrow, so it needn't be nearer the real one than the gap without."], "structure": {"cell": {"a": 7.297, "b": 4.196, "c": 7.784, "beta": 108.04}, "sites": [["Tl", "1a", 0, 0, 0], ["Tl", "1e", 0.5, 0.5, 0], ["Y", "1f", 0, 0.5, 0.5], ["Ac", "1g", 0.5, 0, 0.5], ["S", "2m", 0.2174, 0, 0.7031], ["S", "2n", 0.2432, 0.5, 0.2896]], "relaxed_in": "r²SCAN+rVV10", "before_relaxation": {"source": "a calculated one from the Alexandria database", "space_group": "P2/m", "cell": {"a": 7.349, "b": 4.235, "c": 7.868, "beta": 108.02}, "sites": [["Tl", "1a", 0, 0, 0], ["Tl", "1e", 0.5, 0.5, 0], ["Y", "1f", 0, 0.5, 0.5], ["Ac", "1g", 0.5, 0, 0.5], ["S", "2m", 0.2173, 0, 0.7006], ["S", "2n", 0.2454, 0.5, 0.2929]]}}, "values": {"formation_energy_eV_per_atom": -1.703, "energy_above_hull_meV_per_atom": 50, "cohesive_energy_eV_per_atom": 4.85, "band_gap_eV": 1.88, "gap_is_direct": false, "least_direct_gap_eV": 2.19, "density_g_per_cm3": 6.25, "volume_Å3_per_atom": 28.33, "magnetic_order": "none", "formation_energy_with_spin_orbit_eV_per_atom": -1.663, "band_gap_with_spin_orbit_eV": 1.72, "least_direct_gap_with_spin_orbit_eV": 2.11, "dimensions_of_bonding": 3, "is_polar": false, "nearest_neighbours_Å": {"Y–S": 2.76, "Ac–S": 2.95, "Tl–S": 3.18}, "neighbours": {"Tl1": "6 S (2 at 3.18 and 4 at 3.19 Å) [TlS₆ octahedron, angles 77 to 103°]", "Tl2": "6 S (4 at 3.32 and 2 at 3.35 Å) [TlS₆ octahedron, angles 78 to 102°]", "Y": "6 S (2 at 2.76 and 4 at 2.80 Å) [YS₆ octahedron, angles 83 to 97°]", "Ac": "6 S (4 at 2.95 and 2 at 2.96 Å), 2 Ac at 4.20 Å and 4 Y at 4.21 Å [AcS₆ octahedron, angles 82 to 98°]", "S1": "2 Y at 2.80 Å, 1 Ac at 2.96 Å and 3 Tl (1 at 3.18 and 2 at 3.32 Å)", "S2": "1 Y at 2.76 Å, 2 Ac at 2.95 Å and 3 Tl (2 at 3.19 and 1 at 3.35 Å)"}, "lowest_mixture_of_other_formulas": [{"formula": "TlAc5S8", "space_group": "I-4", "share_of_atoms": 0.35, "formation_energy_eV_per_atom": -2.343, "structure_is_by_analogy": true}, {"formula": "Tl3YS3", "space_group": "P2_1/m", "share_of_atoms": 0.35, "formation_energy_eV_per_atom": -1.178, "structure_is_from": "Alexandria"}, {"formula": "TlYS2", "space_group": "R-3m", "share_of_atoms": 0.3, "formation_energy_eV_per_atom": -1.736, "structure_is_from": "the Materials Project"}], "energy_above_that_mixture_meV_per_atom": 50}, "notes_on_the_results": {"notes": ["Through its 6 S, Tl1 shares edges with 6 Tl, 4 Y and 2 Ac, and corners with 6 Ac. Through its 6 S, Tl2 shares edges with 6 Tl, 2 Y and 4 Ac, and corners with 6 Y. Through its 6 S, Y shares edges with 6 Tl, 2 Y and 4 Ac, and corners with 6 Tl. Through its 6 S, Ac shares edges with 6 Tl, 4 Y and 2 Ac, and corners with 6 Tl.", "The formation energy is relative to hcp Tl, hcp Y (ferromagnetic in r²SCAN+rVV10, unlike the real metal; the moments lower that metal by about 40 meV per Y atom), fcc Ac and orthorhombic S₈.", "No moments survive from a start with parallel spins.", "The band gap is indirect, from the zone-boundary point k = (0, 0, 0.5) to the zone-boundary point k = (0.5, 0.5, −0.5). The least direct gap lies at the zone-boundary point k = (0, 0, 0.5). Here k is in the reciprocal axes of the conventional cell."]}, "run_times": {"relaxation_and_ground_state": ["The learned potential PET-MAD, first guess at the structure, which DFT may not use (8 atoms): 17 s on 4 vCPUs (AMD EPYC).", "Our DFT code, r²SCAN+rVV10 single point, 2 runs (8 atoms): 16 s (32 k-points) and 49 s (48 k-points, spin-polarised) on 4 vCPUs (Intel Xeon).", "Our DFT code, r²SCAN+rVV10 relaxation (8 atoms, 48 k-points, 10 steps): 2.4 min on 4 vCPUs (Intel Xeon).", "Our DFT code, r²SCAN+rVV10 relaxation (8 atoms, 168 k-points, 2 steps): 15 s on 16 vCPUs (Intel Xeon).", "Our DFT code, r²SCAN+rVV10 single point with band energies (8 atoms, 48 k-points, bands at 110 k-points): 7 s on 16 vCPUs (AMD EPYC).", "Our DFT code, r²SCAN+rVV10 single point with band energies, 2 runs (8 atoms, 48 k-points): 18 s (bands at 17 k-points) and 21 s (bands at 36 k-points) on 4 vCPUs (Intel Xeon).", "Our DFT code, r²SCAN+rVV10+SOC single point with band energies, 2 runs (8 atoms, 32 k-points): 31 s (bands at 13 k-points) and 3.5 min (with a search for the band edges over many further k-points) on 16 vCPUs (Intel Xeon).", "Together these used 88 vCPU-minutes."]}}